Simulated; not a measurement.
{"formula": "Th3Ni3Sn4", "space_group": "I-43d", "property": "Bader charges", "method": {"name": "r²SCAN, with Bader's analysis of the density", "program": "our DFT code", "known_error": "In our tests on over 100 crystals, our DFT code's and VASP's mean charges of an element differed by 0.01 e in the median, and by about 0.3 e at most, in perchlorates, where our DFT code's match a calculation with all the electrons."}, "notes": ["A Bader charge is not an oxidation state: in a salt it's usually smaller, and in an alloy it also counts how the atoms share the space.", "Our own script averages the atoms' charges, and gives any maximum of the density on a bond between two like atoms of a non-metal or metalloid to those atoms.", "Electrons between the atoms, as in an electride, count as an atom's unless the density has a maximum there.", "The values leave out spin–orbit coupling."], "structure": {"cell": {"a": 9.656}, "sites": [["Th", "12a", 0.375, 0, 0.25], ["Ni", "12b", 0.875, 0, 0.25], ["Sn", "16c", 0.0768, 0.0768, 0.0768]], "relaxed_in": "r²SCAN", "starting_structure": "a calculated one from the Materials Project"}, "values": {"mean_charges_e": {"Th": 1.61, "Ni": -0.89, "Sn": -0.54}, "mean_basin_volumes_Å3": {"Th": 23.4, "Ni": 16.8, "Sn": 26.1}}, "ground_state": {"method": "r²SCAN", "program": "our DFT code", "energy_above_hull_meV_per_atom": 20, "magnetic_order": "none"}, "run_times": {"this_property": ["Our DFT code, r²SCAN single point with Bader charges (20 atoms, 6×6×6 k-mesh): 49 s on 4 vCPUs (AMD EPYC)."]}}